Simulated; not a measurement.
{"formula": "Ni2NbSn", "space_group": "Fm-3m", "property": "relaxed structure and ground state", "method": {"name": "r²SCAN+rVV10", "program": "dft", "spin_orbit_shift_from": {"band gap": "r²SCAN+rVV10+SOC", "formation energy": "r²SCAN+rVV10+SOC"}, "in_general": "The crystal is relaxed with density functional theory in a plane-wave PAW code, using r²SCAN+rVV10, with spin. That is r²SCAN, a meta-GGA functional, with the nonlocal rVV10 term for dispersion forces. DFT starts from a learned potential's guess (PET-MAD or PET-OMat) where that lies near the starting structure, and from the starting structure too where the guess goes far. A few collinear magnetic orders are tried wherever a moment survives, and the relaxation keeps the starting symmetry unless such an order lowers it. All this is at 0 K, for perfectly ordered crystals, without zero-point energy, spin–orbit coupling or a Hubbard U."}, "structure": {"cell": {"a": 6.13}, "sites": [["Ni", "8c", 0.25, 0.25, 0.25], ["Nb", "4a", 0, 0, 0], ["Sn", "4b", 0.5, 0.5, 0.5]], "relaxed_in": "r²SCAN+rVV10", "starting_structure": "a measured one from the Crystallography Open Database", "before_relaxation": {"space_group": "Fm-3m", "cell": {"a": 6.179}, "sites": [["Ni", "8c", 0.25, 0.25, 0.25], ["Nb", "4a", 0, 0, 0], ["Sn", "4b", 0.5, 0.5, 0.5]]}}, "values": {"volume_Å3_per_atom": 14.39, "density_g_per_cm3": 9.49, "formation_energy_eV_per_atom": -0.224, "cohesive_energy_eV_per_atom": 5.24, "band_gap_eV": 0.0, "formation_energy_with_spin_orbit_eV_per_atom": -0.223, "band_gap_with_spin_orbit_eV": 0.0, "magnetic_order": "none"}, "measured": ["Measured at an unlisted temperature: a = 6.179 Å (Wernick et al., Materials Letters 2, 90, 1983; COD 1539316). The relaxed volume is 2.4% smaller."], "notes_on_the_results": {"notes": ["Relaxed Ni₂NbSn: space group Fm-3m, 4 atoms in the primitive cell, 14.39 Å³ per atom, 9.49 g/cm³", "Neighbours: Ni has 4 Nb at 2.65 Å, 4 Sn at 2.65 Å and 6 Ni at 3.06 Å. Nb has 8 Ni at 2.65 Å and 6 Sn at 3.06 Å. Sn has 8 Ni at 2.65 Å and 6 Nb at 3.06 Å.", "Formation energy: −0.224 eV per atom, from ferromagnetic fcc Ni (space group Fm-3m), bcc Nb (space group Im-3m) and grey Sn (space group Fd-3m).", "Magnetism: no moments. No lower state came from starting with parallel or opposed spins.", "Band gap (r²SCAN+rVV10): none, so it is a metal. The density of states at the Fermi level, averaged over about 0.1 eV, is 0.51 per eV per atom.", "In r²SCAN+rVV10 it is a metal with spin–orbit coupling and without it. The coupling hardly changes the density of states at the Fermi level.", "In r²SCAN+rVV10 the coupling raises the formation energy by 0.001 eV per atom, to −0.223."]}, "run_times": {"this_calculation": ["r²SCAN+rVV10 single point, 7 runs: from 6 s (4 atoms, 8×8×8 k-mesh, light settings) to 10 s (8 atoms, 256 k-points, spin-polarised, light settings) on 4 vCPUs (Intel Xeon), summing to 54 s.", "r²SCAN+rVV10 relaxation (4 atoms, 9×9×9 k-mesh, 5 steps): 10 s on 4 vCPUs (Intel Xeon).", "r²SCAN+rVV10 relaxation (4 atoms, 15×15×15 k-mesh, 4 steps): 8 s on 16 vCPUs (Intel Xeon).", "r²SCAN+rVV10 single point with band energies (4 atoms, 9×9×9 k-mesh, bands at 132 k-points): 5 s on 4 vCPUs (Intel Xeon).", "r²SCAN+rVV10 single point with density of states (4 atoms, 13×13×13 k-mesh): 6 s on 4 vCPUs (Intel Xeon).", "r²SCAN+rVV10+SOC single point with density of states (4 atoms, 13×13×13 k-mesh): 6 s on 16 vCPUs (AMD EPYC).", "Together these used 8.7 vCPU-minutes."]}}